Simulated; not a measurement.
{"formula": "SiC", "space_group": "R3m", "property": "doping limits", "method": {"name": "r²SCAN supercells of the charged native defects, at one k-point, corrected for their size, and set against HSE06's band edges", "program": "VASP 6.6.1, with our DFT code for the band edges and the permittivity, and pydefect 0.10.1 for the correction", "known_error": "Where two crystals' limits differed by 0.75 eV or more, the one with the lower value had reached the higher measured carrier density in 26 of 26 p-type pairs, mostly against three oxides, and 36 of 47 n-type ones, and in wide gaps the limits can be too hopeful by 0.7 eV or more."}, "notes": ["A limit is the Fermi level at which the first of these native defects costs nothing, and says nothing of whether a dopant dissolves or is shallow.", "The remaining notes are on the crystal's structure and ground state.", "The gap in r²SCAN is typically 20 to 30% too narrow, by our tests."], "caution": "Some of these results are doubtful; see the notes after them.", "values": {"host_band_gap_eV": 2.92, "p_type_limit_above_valence_band_eV": null, "n_type_limit_below_conduction_band_eV": -1.55, "growth_for_these_limits": "the best for each doping", "are_only_lower_bounds": true}, "structure": {"cell": {"a": 3.078, "c": 68.004}, "sites": [["Si", "3a", 0, 0, 0], ["Si", "3a", 0, 0, 0.0741], ["Si", "3a", 0, 0, 0.1482], ["Si", "3a", 0, 0, 0.2223], ["Si", "3a", 0, 0, 0.2963], ["Si", "3a", 0, 0, 0.4445], ["Si", "3a", 0, 0, 0.5926], ["Si", "3a", 0, 0, 0.7037], ["Si", "3a", 0, 0, 0.8519], ["C", "3a", 0, 0, 0.0278], ["C", "3a", 0, 0, 0.1019], ["C", "3a", 0, 0, 0.1759], ["C", "3a", 0, 0, 0.25], ["C", "3a", 0, 0, 0.3241], ["C", "3a", 0, 0, 0.4723], ["C", "3a", 0, 0, 0.6205], ["C", "3a", 0, 0, 0.7316], ["C", "3a", 0, 0, 0.8797]], "relaxed_in": "r²SCAN", "starting_structure": "a measured one from the Crystallography Open Database"}, "ground_state": {"method": "r²SCAN", "program": "our DFT code", "energy_above_hull_meV_per_atom": 0, "magnetic_order": "none"}, "notes_on_the_results": {"notes": ["The limits are from vacancies of Si and C; interstitial Si and C. Of the sites of Si and C, only three each were calculated. Net charges are in brackets, with any spin. With its electrons paired, each is taken at its usual charges, or, if it has none, at growing charges of both signs, up to one that is too great for it, and beyond 4 only as far as its ions' full charges lead. Unpaired electrons are tried where one of those states has a level for them. A listed state needn't be the defect's stable one anywhere in the gap, and at a high charge may include carriers that the host traps beside it. The supercell has 162 atoms, and its images lie 9.2 Å apart. There, at one mean-value k-point, away from Γ, VASP relaxed 58 defect structures with PBEsol, and then, with r²SCAN, each defect's best at each charge that it held. A relaxation stops, often at its first step in the second functional, once it is predicted to gain under 4 meV more in the first or 8 meV in the second, and that gain is counted. One that runs out of steps may have up to 50 meV left. The size correction (after Kumagai and Oba) uses a static permittivity of 9.8 to 10.3 by axis.", "Aligned by the mean electrostatic potential, HSE06's valence-band top lies 0.49 eV below r²SCAN's, and its conduction-band bottom 0.03 eV above r²SCAN's, whose gap is 2.40 eV with the supercell's settings. The chemical potentials are bounded by the crystal's competing phases, calculated in our DFT code with r²SCAN at 0 K. Any lower form of its own formula is ignored.", "p-type limit: not settled, since a calculation gave no energy for interstitial Si (4+), which might pin first. The structures that did settle put it at −0.55 eV or more, counted from the valence-band top into the gap. Only with the Fermi level at that value would the C vacancy (2+) cost nothing. This is with chemical potentials, counted from the elements at 0 K, of −0.60 eV for Si and 0.00 eV for C, in equilibrium with elemental C.", "In that growth, with the Fermi level at the valence-band top, the formation energies, in the order in which the donors would pin it, are 1.11 eV for the C vacancy (2+), 4.98 eV for interstitial C (4+), 3.88 eV for interstitial C (2+), 2.79 eV for the C vacancy (+, spin 1/2) and 4.78 eV for interstitial C (+, spin 1/2). Where a defect costs more at a greater charge, by these energies it never takes that charge with the Fermi level in the gap. Around the C vacancy (2+), its 4 nearest Si (at first 1.89 Å away) move about 0.15 Å outwards.", "n-type limit: −1.55 eV, counted from the conduction-band bottom into the gap, and so inside the band. Only with the Fermi level there would the Si vacancy (4−) cost nothing. This is in the growth that favours n-type doping most, with chemical potentials, counted from the elements at 0 K, of 0.00 eV for Si and −0.60 eV for C, in equilibrium with elemental Si.", "In that growth, with the Fermi level at the conduction-band bottom, the formation energies, in the order in which the acceptors would pin it, are 6.20 eV for the Si vacancy (4−), 5.56 eV for the Si vacancy (3−, spin 1/2), 3.97 eV for the C vacancy (2−), 5.42 eV for the Si vacancy (2−, spin 1), 7.19 eV for interstitial C (2−), 4.03 eV for the C vacancy (−, spin 1/2), 5.86 eV for the Si vacancy (−, spin 3/2) and 6.96 eV for interstitial C (−, spin 1/2). Where a defect costs more at a greater charge, by these energies it never takes that charge with the Fermi level in the gap. Around the Si vacancy (4−), its 4 nearest C (at first 1.89 Å away) move about 0.15 Å outwards.", "HSE06 often falls short in a gap this wide. DD-RSH-CAM, a hybrid whose exact exchange follows the crystal's screening in r²SCAN, puts the band edges 3.1 eV apart, by our DFT code and without spin–orbit coupling. With its edges in place of HSE06's, the same defects would give an n-type limit of −1.38 eV. In our tests on four oxides and nitrides, published n-type limits lay within about 0.2 eV of DD-RSH-CAM's, and three p-type ones between the two hybrids'.", "The C vacancy (4+) and the C vacancy (3+) are left out, since each doesn't hold that charge here, and takes electrons from the valence band or from distant atoms. The C vacancy (4−), the C vacancy (3−), the Si vacancy (5−), interstitial C (4−) and interstitial C (3−) are left out, since each doesn't hold that charge here, and gives electrons to the conduction band or to distant atoms. Interstitial C (3+) is left out, since it gave no energy, so a limit may in truth lie deeper in the gap. Whether a defect holds a charge was tested only in PBEsol or r²SCAN, so a state that is left out might be held with the Fermi level between r²SCAN's band edge and HSE06's. Far inside a band, a charge state that wasn't calculated can form first. So may one that the defect doesn't hold at the band's edge. Such a limit can therefore be too hopeful, by up to about 1 eV."]}, "run_times": {"this_property": ["Our DFT code, r²SCAN single point (18 atoms, 64 k-points): 4 s on 4 vCPUs (Intel Xeon 6975P-C).", "Our DFT code, HSE06 single point with band energies (18 atoms, 64 k-points, bands at 2 k-points): 58 s on 16 vCPUs (Intel Xeon).", "Our DFT code, r²SCAN single point with band energies (18 atoms, 100 k-points, bands at 4 k-points): 8 s on 4 vCPUs (AMD EPYC).", "Our DFT code, r²SCAN DFPT Γ-point phonons, permittivity and Born charges with their ground state (18 atoms, 64 k-points, further k-points of its own for the field's response): 91 s on 4 vCPUs (Intel Xeon 6975P-C).", "pydefect, finite-size charge corrections, 71 runs: 2 to 6 s each on 4 vCPUs, summing to 3.7 min.", "Our DFT code, r²SCAN DFPT permittivity and Born charges with their ground state (18 atoms, 64 k-points, further k-points of its own for the field's response): 14 s on 16 vCPUs (AMD EPYC).", "Our DFT code, RPA@r²SCAN dielectric matrix at one q-point with its ground state (18 atoms, 16 k-points, 776 empty bands, 150 eV screening cutoff): 15 s on 16 vCPUs (AMD EPYC).", "Our DFT code, DD-RSH-CAM single point (18 atoms, 64 k-points): 27 s on 16 vCPUs (Intel Xeon 6975P-C).", "Our DFT code, DD-RSH-CAM's screened stand-in single point with band energies (18 atoms, 64 k-points, bands at 2 k-points): 57 s on 16 vCPUs (Intel Xeon).", "Its runs, timed or not, include those on the perfect crystal, and any on an element, but not those behind its hull of competing phases."]}}